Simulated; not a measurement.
{"formula": "CaHI", "space_group": "P4/nmm", "property": "infrared spectrum", "method": {"name": "r²SCAN+rVV10, from the harmonic vibrations at Γ and the Born charges, with the response to a field in r²SCAN", "program": "dft", "known_error": "In our tests of r²SCAN on 200 measured infrared and Raman lines of 41 crystals, half of the frequencies were within 1.6% and nine in ten within 7%, soft ones worst, but no intensity was compared with a measurement."}, "notes": ["By symmetry, the optical modes are 2A1g + B1g + 3Eg, seen in Raman spectra alone; and 2A2u + 2Eu, seen in infrared spectra alone.", "Only a few kinds of bond are examined in naming a mode's motion, so it may also stretch others.", "The lines are at their harmonic, transverse frequencies. Stability away from Γ wasn't calculated. Intensities are areas, averaged over directions and for a mole of the formula as it's written. A relative one has the largest as 100, and is null where symmetry forbids the line. Brackets give the direction of the field that is absorbed. Only the main shares of the kinetic energy are given.", "The values leave out spin–orbit coupling.", "The remaining notes are on the crystal's structure and ground state.", "The gap in r²SCAN+rVV10 is typically 20 to 30% too narrow, by our tests.", "With spin–orbit coupling a gap in r²SCAN+rVV10 is usually too narrow, so it needn't be nearer the real one than the gap without."], "structure": {"origin_choice": 2, "cell": {"a": 4.002, "c": 8.773}, "sites": [["Ca", "2c", 0.25, 0.25, 0.1382], ["H", "2a", 0.75, 0.25, 0], ["I", "2c", 0.25, 0.25, 0.6826]], "relaxed_in": "r²SCAN+rVV10", "starting_structure": "a measured one from the Crystallography Open Database"}, "values": {"infrared_active_lines": 4, "strongest_line_cm-1": 802, "its_intensity_km_per_mol": 2153, "total_intensity_km_per_mol": 3267, "highest_polar_longitudinal_frequency_cm-1": 1062, "lines": [{"frequency_cm-1": 60, "symmetry": "Eg", "relative_intensity": null, "raman_active": true, "kinetic_energy": "I 96%"}, {"frequency_cm-1": 74, "symmetry": "A1g", "relative_intensity": null, "raman_active": true, "kinetic_energy": "I 93%"}, {"frequency_cm-1": 123, "symmetry": "Eu (⊥ c)", "relative_intensity": 6, "raman_active": false, "kinetic_energy": "Ca 74%, I 24%"}, {"frequency_cm-1": 138, "symmetry": "A2u (∥ c)", "relative_intensity": 2, "raman_active": false, "kinetic_energy": "Ca 75%, I 24%"}, {"frequency_cm-1": 178, "symmetry": "Eg", "relative_intensity": null, "raman_active": true, "kinetic_energy": "Ca 96%"}, {"frequency_cm-1": 208, "symmetry": "A1g", "relative_intensity": null, "raman_active": true, "kinetic_energy": "Ca 93%"}, {"frequency_cm-1": 802, "symmetry": "Eu (⊥ c)", "relative_intensity": 100, "raman_active": false, "kinetic_energy": "H 98%", "motion": "stretches Ca–H"}, {"frequency_cm-1": 878, "symmetry": "B1g", "relative_intensity": null, "raman_active": true, "kinetic_energy": "H 100%", "motion": "stretches Ca–H"}, {"frequency_cm-1": 942, "symmetry": "Eg", "relative_intensity": null, "raman_active": true, "kinetic_energy": "H 100%", "motion": "stretches Ca–H"}, {"frequency_cm-1": 981, "symmetry": "A2u (∥ c)", "relative_intensity": 43, "raman_active": false, "kinetic_energy": "H 99%", "motion": "stretches Ca–H"}]}, "ground_state": {"method": "r²SCAN+rVV10", "program": "dft", "energy_above_hull_meV_per_atom": 0, "magnetic_order": "none"}, "notes_on_the_results": {"notes": ["The Born charges, as means over directions and each element's atoms, are 2.19 for Ca, −1.00 for H and −1.20 for I.", "The remaining notes are on the crystal's structure and ground state.", "Its volume ends 5% smaller than in the measured structure from which it began. The calculation leaves out thermal and zero-point expansion."]}, "run_times": {"this_property": ["r²SCAN+rVV10 finite-difference Γ-point phonons with their ground state (6 atoms, 64 k-points): 38 s on 4 vCPUs (AMD EPYC).", "r²SCAN DFPT permittivity and Born charges with their ground state (6 atoms, 64 k-points, further k-points of its own for the field's response): 19 s on 4 vCPUs (AMD EPYC).", "Together these used 3.8 vCPU-minutes."]}}